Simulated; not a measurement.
{"formula": "YPdPt2Si2", "space_group": "P-3m1", "property": "optical response and colour of a metal", "method": {"name": "r²SCAN", "program": "dft", "known_error": "In our tests on 21 metals, its reflectance near 633 nm missed the measured one by 4 percentage points in the median, but by 19 to 28 in copper, TiN and AuAl₂, and in an earlier test by 38 in VN."}, "notes": ["The spectrum is that of independent particles, without local fields or spin–orbit coupling. The free electrons' damping isn't calculated, but taken as 0.1 eV. The transitions between bands are smeared by 0.1 eV, and their lifetimes, which would smooth peaks and dips, are left out.", "A reflectance is a flat surface's at normal incidence, and the colour is that of its mirror reflection in daylight. They and ε are means over polarisations. The film is free-standing and has that mean ε, and the sunlight is AM1.5G. The sphere is far smaller than the wavelength, and a value for a range is a mean over photon energy.", "The lowest plasmon is taken as the first energy at which ε₁ rises through zero with an ε₂ under 2, or under 5 if that zero is sharp. The strongest peak of energy loss can lie far higher. Over 8 eV ε₁ often grazes zero, so the plasmon can be many eV wide, and another zero could have counted. Its energy hasn't been tested against measurement."], "values": {"unscreened_plasma_energy_of_free_electrons_eV": 5.09, "least_unscreened_plasma_energy_over_polarisations_eV": 1.57, "polarisation_of_plasmon_and_onset": "across c", "lowest_plasmon_eV": 18.25, "interband_onset_eV": null, "reflectance_percent": {"450 nm": 41, "550 nm": 57, "633 nm": 64, "650 nm": 65}, "permittivity_at_633_nm": {"ε1": -6.2, "ε2": 12}, "interband_ε2": {"0.5 eV": 32, "0.75 eV": 25, "1 eV": 32, "1.25 eV": 30, "1.5 eV": 22, "2 eV": 11, "3 eV": 8.6, "5 eV": 10}, "plasmonic_quality_−ε1/ε2_at_633_nm": 0.51, "colour_CIELAB": {"L*": 80, "a*": 1, "b*": 16, "C*": 16}, "sunlight_absorbed_by_an_opaque_piece_percent": 39, "daylight_through_a_10_nm_film_percent": 39, "width_of_hyperbolic_range_eV": 0.35, "absorption_of_a_small_sphere_in_water_um2_per_um3": {"400 to 700 nm": 24, "700 to 1350 nm": 3.4}, "mean_interband_ε2_from_800_to_2500_nm": 28}, "structure": {"cell": {"a": 4.156, "c": 6.78}, "sites": [["Y", "1a", 0, 0, 0], ["Pd", "1b", 0, 0, 0.5], ["Pt", "2d", "1/3", "2/3", 0.289], ["Si", "2d", "1/3", "2/3", 0.6849]], "relaxed_in": "r²SCAN", "starting_structure": "a calculated one from the Alexandria database"}, "ground_state": {"method": "r²SCAN", "program": "dft", "energy_above_hull_meV_per_atom": 40, "magnetic_order": "none"}, "notes_on_the_results": {"notes": ["The free electrons' plasma energy is 5.09 eV (6.1 across c and 1.6 along c). The plasmon is given for light polarised across c, where the crystal conducts best. That polarisation's ε₁ first rises through zero at 2.83 eV, but with an ε₂ of 6.2 that is too damped to count as a plasmon. The lowest zero that is sharp, or has little loss, is the plasmon at 18.25 eV.", "Up to 8 eV, the mean ε₂ of the transitions between bands has local peaks of 36 at 1.1 eV and 11 at 4.8 eV. For light polarised across c, the ε₂ of the transitions between bands is already over 1 at 0.3 eV, the lowest energy that is looked at, so no onset is given. A clear window, in which it stays under 1 just above the plasmon, is looked for only where the plasmon lies under 5 eV.", "At 633 nm, by axis, ε is −12 + 9.9i across c and 5.7 + 17i along c. Depending on the polarisation, it reflects 72% across c and 46% along c, a contrast of 26 points.", "Between 0.5 and 5 eV, a small sphere of it in water absorbs with its most prominent peak at 2.75 eV, where its cross-section for each volume is 33 μm² per μm³ and ε is −0.92 + 6.2i for the polarisation that absorbs most. By 5 eV that cross-section has risen further, to 50. The sphere's plasmon needs ε₁ near −3.5 and a small ε₂.", "From 0.42 eV to 0.77 eV the crystal is hyperbolic: ε₁ is negative for one polarisation and positive for another, and in both larger in size than ε₂. The loss matters least at 0.52 eV, where ε is −117 + 67i across c and 17 + 9.7i along c. Its lower end is set by the positive ε₁, and just beyond it ε is 13 + 13i along c. Its upper end is set by the negative ε₁, and just beyond it ε is −40 + 41i across c."]}, "run_times": {"this_property": ["r²SCAN single point with independent-particle optics (6 atoms, 756 k-points, 89 bands, k·p interpolation between the k-points): 53 s on 4 vCPUs (AMD EPYC)."]}}